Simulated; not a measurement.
{"formula": "Y2MgTe4", "space_group": "C2/m", "property": "Seebeck coefficient against doping and temperature", "of": {"carriers": "electrons"}, "method": {"name": "Boltzmann equation at a constant relaxation time, on r²SCAN's bands with spin–orbit coupling and without rVV10", "program": "The DFT code and BoltzTraP2 26.3.1", "known_error": "In our tests on 18 doped crystals with gaps under 1 eV in r²SCAN, it missed 76 measured coefficients by 24 μV/K in the median, and nine in ten by under 100."}, "notes": ["BoltzTraP2 interpolated the bands from 496 k-points that symmetry leaves distinct, and misses further points near the edges by about 1 meV.", "Each mass is that of one parabolic band with as many electrons and the same conductivity or Seebeck coefficient. Those are of the electrons alone, and count the undoped crystal's own among them.", "While one sign of carrier conducts, the coefficient depends on how the relaxation time changes with energy, and not on its length. The second set of values has scattering in proportion to the density of states, which in doped crystals missed measurements by more, nearly always falling short, and sometimes had the wrong sign.", "The highest power factor is sought among the dopings of 10¹⁷ to 10²¹ per cm³ that give the coefficient the carriers' own sign, and leave the Fermi level within 0.5 eV of the gap.", "Doping only moves the Fermi level in the static crystal's bands, which is crude at 10²¹ per cm³. Phonon drag and polarons are left out, and whether the crystal can be so doped or so heated isn't calculated.", "The remaining notes are on the crystal's structure and ground state.", "The gap in r²SCAN+rVV10 is typically 20 to 30% too narrow, by our tests.", "With spin–orbit coupling a gap in r²SCAN+rVV10 is usually too narrow, so it needn't be nearer the real one than the gap without."], "caution": "Some of these results are doubtful; see the notes after them.", "structure": {"cell": {"a": 15.713, "b": 4.3, "c": 7.508, "beta": 118.04}, "sites": [["Y", "4i", 0.2622, 0, 0.2751], ["Mg", "2a", 0, 0, 0], ["Te", "4i", 0.1145, 0, 0.4374], ["Te", "4i", 0.3733, 0, 0.0292]], "relaxed_in": "r²SCAN+rVV10", "starting_structure": "a calculated one from the Alexandria database"}, "values": {"net_doping_per_cm3": [1e+18, 1e+19, 1e+20, 1e+21], "seebeck_coefficient_microvolt_per_K": {"300 K": [-572, -378, -203, -61], "600 K": [-678, -480, -286, -110], "900 K": [-624, -526, -330, -143]}, "seebeck_coefficient_with_scattering_by_density_of_states_microvolt_per_K": {"300 K": [-452, -260, -110, -47], "600 K": [-596, -400, -218, -87], "900 K": [-360, -468, -281, -120]}, "seebeck_coefficient_by_axis_microvolt_per_K": {"best conducting": {"300 K": [-615, -418, -230, -61], "600 K": [-693, -494, -297, -107], "900 K": [-671, -530, -332, -138]}, "second": {"300 K": [-532, -338, -170, -66], "600 K": [-661, -464, -274, -121], "900 K": [-616, -528, -335, -159]}, "third": {"300 K": [-526, -331, -159, -21], "600 K": [-620, -423, -229, -49], "900 K": [-170, -456, -267, -76]}}, "conductivity_over_relaxation_time_1e18_per_ohm_m_s": {"300 K": [0.05, 0.5, 4.8, 40], "600 K": [0.044, 0.44, 4.3, 38], "900 K": [0.045, 0.4, 4.0, 36]}, "conductivity_over_relaxation_time_by_axis_1e18_per_ohm_m_s": {"best conducting": {"300 K": [0.074, 0.75, 8.2, 82], "600 K": [0.081, 0.81, 8.1, 77], "900 K": [0.085, 0.77, 7.7, 72]}, "second": {"300 K": [0.063, 0.62, 5.1, 33], "600 K": [0.043, 0.43, 4.1, 34], "900 K": [0.043, 0.38, 3.7, 35]}, "third": {"300 K": [0.013, 0.13, 1.0, 4.4], "600 K": [0.0075, 0.075, 0.68, 3.7], "900 K": [0.0082, 0.052, 0.49, 3.1]}}, "undoped_seebeck_coefficient_microvolt_per_K": {"600 K": -38, "900 K": -30}, "undoped_seebeck_coefficient_with_scattering_by_density_of_states_microvolt_per_K": {"600 K": 587, "900 K": 377}, "undoped_seebeck_coefficient_by_axis_microvolt_per_K": {"best conducting": {"600 K": -401, "900 K": -278}, "second": {"600 K": 10, "900 K": 7}, "third": {"600 K": 706, "900 K": 553}}, "undoped_conductivity_over_relaxation_time_1e18_per_ohm_m_s": {"600 K": 0.00042, "900 K": 0.022}, "undoped_conductivity_over_relaxation_time_by_axis_1e18_per_ohm_m_s": {"best conducting": {"600 K": 0.00058, "900 K": 0.032}, "second": {"600 K": 0.00043, "900 K": 0.022}, "third": {"600 K": 0.00025, "900 K": 0.012}}, "undoped_carriers_of_each_sign_per_cm3": {"600 K": 4700000000000000.0, "900 K": 2.6e+17}, "fermi_level_above_the_conduction_band_bottom_eV": {"300 K": [-0.09, -0.03, 0.04, 0.17], "600 K": [-0.26, -0.14, -0.02, 0.16], "900 K": [-0.45, -0.28, -0.09, 0.14]}, "conductivity_mass_in_electron_masses": {"300 K": [0.56, 0.57, 0.59, 0.71], "600 K": [0.64, 0.65, 0.66, 0.74], "900 K": [0.7, 0.7, 0.71, 0.77]}, "seebeck_mass_in_electron_masses": {"300 K": [1.8, 1.9, 2.1, 2.1], "600 K": [2.1, 2.1, 2.1, 2.0], "900 K": [2.0, 2.0, 2.0, 1.9]}, "highest_power_factor_over_relaxation_time_1e10_W_per_m_K2_s": {"300 K": 23, "600 K": 51, "900 K": 76}, "doping_at_that_power_factor_per_cm3": {"300 K": 3e+20, "600 K": 5e+20, "900 K": 7e+20}, "seebeck_coefficient_at_that_power_factor_microvolt_per_K": {"300 K": -138, "600 K": -159, "900 K": -166}, "gap_of_these_bands_eV": 1.0}, "ground_state": {"method": "r²SCAN+rVV10", "program": "dft", "energy_above_hull_meV_per_atom": 14, "magnetic_order": "none"}, "notes_on_the_results": {"notes": ["The undoped crystal's own electrons and holes change the coefficient by 10 μV/K or more up to 10¹⁸ per cm³ at 900 K, and the second set's often at heavier doping and lower temperature too. Those values hang on the gap, and on giving electrons and holes the same relaxation time. r²SCAN usually makes a gap too narrow. HSE06 gives these bands a gap of 1.25 eV.", "The bands have a gap of 1.00 eV, against a gap of 1.26 eV without spin–orbit coupling.", "Within 0.3 eV of their bottom, the conduction bands have minima at a point near k = (1, 0.48, −0.5) (2 valleys) and at the zone-boundary point k = (1, 0, 0) (one valley, 0.04 eV higher). Here k is in the reciprocal axes of the conventional cell. Valleys with a barrier of under 15 meV between them count as one.", "The undoped values hang on the gap, and the coefficient above all on the assumption that electrons and holes have the same relaxation time. At 600 and 900 K the two sets disagree even in its sign, so the bands alone don't settle it. At 600 K they hold only for a perfect crystal, since a real one's defects can outnumber so few carriers. At 300 K the gap is too wide for the sums to give them.", "The values without an axis are for grains of all orientations side by side. In so low a symmetry the axes are the conductivity's principal ones, which are found anew at each doping and temperature. It can conduct under 5% as well along the third as it does at best, so the coefficient there is of little use, and a few carriers of the other sign can set it."]}, "run_times": {"this_property": ["r²SCAN single point, 2 runs (7 atoms): 7 s (48 k-points) and 13 s (200 k-points) on 4 vCPUs (AMD EPYC).", "r²SCAN single point with band energies, 2 runs (7 atoms, 48 k-points): 8 s (bands at 13 k-points) and 18 s (bands at 91 k-points) on 4 vCPUs (AMD EPYC).", "r²SCAN+SOC single point with band energies, 3 runs (7 atoms, 48 k-points): from 23 s (bands at 58 k-points) to 63 s (bands at 260 k-points) on 16 vCPUs (Intel Xeon), summing to 2.2 min.", "BoltzTraP2, band interpolation and Boltzmann transport (7 atoms, 7 bands, 496 irreducible k-points): 5 s on 4 vCPUs (AMD EPYC).", "BoltzTraP2, band interpolation and search for valleys (7 atoms, 7 bands, 496 irreducible k-points): 4 s on 4 vCPUs (AMD EPYC).", "Together these used 39 vCPU-minutes."]}}